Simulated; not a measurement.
{"formula": "AsCl3", "space_group": "P2_12_12_1", "property": "effective masses", "method": {"name": "r²SCAN+rVV10 without spin–orbit coupling or phonons, as the bare bands' conductivity masses, averaged over each edge's carriers at 300 K", "program": "The DFT code and BoltzTraP2 26.3.1"}, "notes": ["A carrier's mass is the harmonic mean over directions.", "The distance to the next band is the least at one k-point, among the states within 0.1 eV of the edge.", "Coordinates of k are in the reciprocal axes of the conventional cell.", "The remaining notes are on the crystal's structure and ground state.", "In a crystal of molecules, the gap in r²SCAN+rVV10 was typically 35 to 45% narrower than by G₀W₀ in our tests."], "caution": "Some of these results are doubtful; see the notes after them.", "structure": {"cell": {"a": 4.123, "b": 9.389, "c": 11.315}, "sites": [["As", "4a", 0.0019, 0.1972, 0.2876], ["Cl", "4a", 0.2286, 0.7973, 0.6206], ["Cl", "4a", 0.2341, 0.6343, 0.8828], ["Cl", "4a", 0.2459, 0.9851, 0.8667]], "relaxed_in": "r²SCAN+rVV10", "starting_structure": "a measured one from the Crystallography Open Database"}, "values": {"electron_mass_mₑ": 1.3, "electron_masses_by_direction_mₑ": {"along b": 0.74, "along a": 1.2, "along c": 4.5}, "electron_density_of_states_mass_mₑ": 2.0, "effective_density_of_conduction_states_at_300_K_per_cm3": 7.3e+19, "conduction_bottom_at": "near k = (0, 0, 0.37)", "distance_to_the_next_conduction_band_eV": 0.0, "hole_mass_mₑ": 4.3, "hole_masses_by_direction_mₑ": {"along a": 2.6, "along b": 4.7, "along c": 9.9}, "hole_density_of_states_mass_mₑ": 12, "effective_density_of_valence_states_at_300_K_per_cm3": 1e+21, "valence_top_at": "near k = (0.4, 0.39, 0.06)", "distance_to_the_next_valence_band_eV": 0.0}, "ground_state": {"method": "r²SCAN+rVV10", "program": "dft", "energy_above_hull_meV_per_atom": 0, "magnetic_order": "none"}, "notes_on_the_results": {"notes": ["The remaining notes are on the crystal's structure and ground state.", "Its volume ends 5% smaller than in the measured structure from which it began. The calculation leaves out thermal and zero-point expansion."], "on_the_method": {"known_error": "We have no test on crystals of molecules or on bands as narrow as its holes', whose masses depend strongly on the functional, and whose real carriers often hop as small polarons."}}, "run_times": {"this_property": ["r²SCAN+rVV10 single point with band energies, 5 runs (16 atoms, 24 k-points): from 10 s (bands at 32 k-points) to 41 s (bands at 320 k-points) on 16 vCPUs (AMD EPYC), summing to 2.3 min.", "r²SCAN+rVV10 single point with band energies (16 atoms, 24 k-points, bands at 2 k-points): 12 s on 4 vCPUs (AMD EPYC).", "BoltzTraP2, band interpolation and Boltzmann transport (16 atoms, 10 bands, 443 irreducible k-points): 4 s on 4 vCPUs (Intel Xeon).", "Together these used 38 vCPU-minutes."]}}